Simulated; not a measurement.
{"formula": "La3P2", "space_group": "R-3m", "property": "one free layer's structure and bands, and the energy to peel it off the crystal", "method": {"name": "r²SCAN+rVV10", "program": "dft", "known_error": "In our tests its exfoliation energies lay within the wide scatter of measurements for three crystals and 35% under the one measurement for a fourth, and of gapless layers only graphene has been compared, whose work function it put 0.3 eV too low."}, "notes": ["The layer's values leave out spin–orbit coupling.", "The layer was relaxed with about 14 Å of vacuum between its images, keeping its symmetry, and wasn't tested for distortions or unstable vibrations. Its cell is converged to about 0.3% by its stress, with any steps made between relaxations in fixed cells.", "The space group and the ground state are the bulk crystal's, as are the sizes of the errors in the later notes, though their warnings about the method hold for the layer too.", "The remaining notes are on the crystal's structure and ground state.", "r²SCAN+rVV10 can give a metal moments that are too large, or that the real one lacks, and can choose the wrong order."], "caution": "Some of these results are doubtful; see the notes after them.", "structure": {"free_layer": {"layer_group_in_its_standard_setting": "p-3m1", "cell": {"a": 4.202, "b": 4.202, "gamma": 120.0}, "columns": ["element", "x", "y", "height_Å"], "atoms": [["La", 0.3333, 0.6667, -3.342], ["La", 0.0, 0.0, 0.0], ["La", 0.6667, 0.3333, 3.342], ["P", 0.6667, 0.3333, -1.796], ["P", 0.3333, 0.6667, 1.796]], "relaxed_in": "r²SCAN+rVV10"}, "bulk_crystal": {"cell": {"a": 4.234, "c": 30.381}, "sites": [["La", "3a", 0, 0, 0], ["La", "6c", 0, 0, 0.2222], ["P", "6c", 0, 0, 0.392]], "relaxed_in": "r²SCAN+rVV10", "starting_structure": "a calculated one from the Alexandria database"}}, "values": {"exfoliation_energy_meV_per_Å2": 76.1, "exfoliation_energy_meV_per_atom": 236, "layer_band_gap_eV": 0.0, "layer_states_at_fermi_level_per_eV_per_atom": 1.07, "layer_work_function_eV": 3.49, "layer_magnetic_order": null, "layer_thickness_between_outermost_nuclei_Å": 6.68, "layer_strain_when_freed_percent": -0.7, "layer_spacing_in_the_crystal_Å": 10.13, "shortest_contact_between_layers_Å": 4.17}, "ground_state": {"method": "r²SCAN+rVV10", "program": "dft", "energy_above_hull_meV_per_atom": 37, "magnetic_order": "antiferromagnetic"}, "notes_on_the_results": {"notes": ["Those differ slightly, which adds to the error of any difference between the runs, and can by itself fail a check.", "The crystal's moments died in the free layer, and its values are without them. But its runs passed through a lower state on the way, so it may well be magnetic, and no order is given.", "The shortest contact between the crystal's layers is La–La, which may be partly a chemical bond, unlike those in the van der Waals crystals of our tests."]}, "run_times": {"this_property": ["r²SCAN+rVV10 single point, 6 runs (10 atoms, 676 k-points, spin-polarised): 34 s to 2.2 min each on 16 vCPUs (AMD EPYC), summing to 8.0 min.", "r²SCAN+rVV10 single point, 3 runs (5 atoms, 169 k-points, spin-polarised, cell with vacuum): 2.4 to 6.5 min each on 4 vCPUs (Intel Xeon), summing to 14 min.", "r²SCAN+rVV10 relaxation in a fixed cell, 6 runs (5 atoms, 169 k-points, spin-polarised, cell with vacuum, 4 steps): 60 s to 2.0 min each on 16 vCPUs, summing to 8.0 min.", "r²SCAN+rVV10 single point with band energies (5 atoms, 169 k-points, bands at 102 k-points, cell with vacuum): 14 s on 16 vCPUs (Intel Xeon).", "Together these used 5.3 vCPU-hours."]}}